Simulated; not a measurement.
{"formula": "Ca4Pd4Sn3", "space_group": "C2/c", "property": "Mössbauer parameters", "of": {"nucleus": "119Sn"}, "method": {"name": "r²SCAN", "program": "dft", "known_error": "In our tests its isomer shifts missed 27 measured ones by 0.12 mm/s on average, and its splittings were typically a quarter off, and too large for tin(II)."}, "notes": ["The parameters are for atoms at rest. Velocities are for the γ ray of 23.87 keV. The splitting has the sign of eQVzz, for the excited level's tabulated quadrupole moment Q of −132 mb (Stone, IAEA, INDC(NDS)-0833, 2021). A site's number counts its element's sites in the structure's order.", "The isomer shift is against CaSnO₃ or SnO₂, from the density at the nucleus by a straight line that is fitted to the measured shifts of 27 sites. How well it ranks similar crystals hasn't been tested.", "Spin–orbit coupling is left out, which can move the gradients at and beside Sn. In our tests it moved some heavy elements' by next to nothing, and Bi's in Bi₂Se₃ by over half."], "structure": {"cell": {"a": 22.021, "b": 5.923, "c": 8.332, "beta": 110.06}, "sites": [["Ca", "8f", 0.0646, 0.1539, 0.1658], ["Ca", "8f", 0.172, 0.3876, 0.9003], ["Pd", "8f", 0.0612, 0.372, 0.5156], ["Pd", "8f", 0.2224, 0.1488, 0.319], ["Sn", "4e", 0, 0.658, 0.25], ["Sn", "8f", 0.1676, 0.1179, 0.5576]], "relaxed_in": "r²SCAN", "starting_structure": "a guess, made by putting other elements into another crystal's structure, and relaxing or resizing it with learned potentials"}, "values": {"sites": {"Sn1": {"isomer_shift_mm_per_s": 1.72, "quadrupole_splitting_mm_per_s": -0.6, "Vzz_1e21_V_per_m2": 6.9, "asymmetry": 0.57, "Vzz_axis": "at 63° to its shortest bond (to Pd)"}, "Sn2": {"isomer_shift_mm_per_s": 1.73, "quadrupole_splitting_mm_per_s": -0.46, "Vzz_1e21_V_per_m2": 5.25, "asymmetry": 0.56, "Vzz_axis": "at 67° to its shortest bond (to Pd)"}}, "mean_isomer_shift_mm_per_s": 1.73}, "ground_state": {"method": "r²SCAN", "program": "dft", "energy_above_hull_meV_per_atom": 0, "magnetic_order": "none"}, "notes_on_the_results": {"notes": ["By Löwdin's projections, Sn1's valence shell holds 1.42 s and 3.24 p electrons, of which the p orbital along the axis of Vzz holds 1.03 electrons, and the two across it 1.10 each on average; Sn2's valence shell holds 1.38 s and 3.21 p electrons, of which the p orbital along the axis of Vzz holds 1.04 electrons, and the two across it 1.09 each on average. These counts move charge from anions to cations, so they compare only between sites with like neighbours, and to about 0.03 electron. In our tests an imbalance of under 0.2 electron followed the gradient poorly. In a few test crystals an s electron was worth about +3.6 mm/s of shift, and a p electron −0.4."]}, "run_times": {"this_property": ["r²SCAN single point with electric field gradients, 2 runs (22 atoms): 23 s (200 k-points) and 31 s (405 k-points) on 16 vCPUs (AMD EPYC).", "r²SCAN single point (22 atoms, 200 k-points): 41 s on 16 vCPUs (AMD EPYC).", "Together these used 25 vCPU-minutes."]}}